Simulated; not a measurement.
{"formula": "BaLaSb", "space_group": "I4/mmm", "property": "relaxed structure and formation energy", "method": {"name": "r²SCAN+rVV10", "program": "dft", "known_error": "On compounds with a large volume per atom in our tests, it missed measured formation enthalpies by 0.06 eV per atom and volumes by 1.7% on average. Its competing phases and elements may have used any of our builds. Put on one zero, their energies agreed within 0.13 meV per atom in nine of ten, but about one magnetic run in fifty ended in another state."}, "notes": ["A learned potential took the relaxation's first steps, and DFT finished it. No distortion of lower symmetry was looked for, except any that an order of spins or orbitals brings, so the crystal may be unstable against one.", "The values with spin–orbit coupling rest on a further run, with no atom moved and the spins started along c. All the others leave it out.", "The hull is built from a list of measured and predicted phases of these elements, in the same method. Most of those were relaxed by a learned potential and then loosely by DFT, which in a few left the potential's cell as it was.", "The states at the Fermi level are averaged over about 0.1 eV.", "Our list of phases has no other structure of this formula, so none was compared."], "caution": "Some of these results are doubtful; see the notes after them.", "structure": {"cell": {"a": 4.919, "c": 18.789}, "sites": [["Ba", "4e", 0, 0, 0.1786], ["La", "4c", 0, 0.5, 0], ["Sb", "4e", 0, 0, 0.3731]], "relaxed_in": "r²SCAN+rVV10", "before_relaxation": {"source": "a calculated one, made by putting other elements into a structure from the Materials Project or the Crystallography Open Database and relaxing it with the learned potential PET-OMat", "space_group": "I4/mmm", "cell": {"a": 5.01, "c": 18.588}, "sites": [["Ba", "4e", 0, 0, 0.1773], ["La", "4c", 0, 0.5, 0], ["Sb", "4e", 0, 0, 0.3746]]}}, "values": {"formation_energy_eV_per_atom": -1.086, "energy_above_hull_meV_per_atom": 24, "cohesive_energy_eV_per_atom": 4.17, "band_gap_eV": 0.0, "states_at_fermi_level_per_eV_per_atom": 0.93, "unenhanced_sommerfeld_coefficient_mJ_per_K2_per_mol_of_atoms": 2.19, "density_g_per_cm3": 5.81, "volume_Å3_per_atom": 37.89, "magnetic_order": "ferromagnetic", "kind_of_order_is_decided_in_this_method": false, "net_moment_μB_per_formula_unit": 0.77, "formation_energy_with_spin_orbit_eV_per_atom": -1.087, "band_gap_with_spin_orbit_eV": 0.0, "states_at_fermi_level_with_spin_orbit_per_eV_per_atom": 0.89, "dimensions_of_bonding": 3, "is_polar": false, "nearest_neighbours_Å": {"La–Sb": 3.43, "Ba–Sb": 3.61}, "neighbours": {"Ba": "5 Sb (4 at 3.61 and 1 at 3.65 Å), 4 La at 4.16 Å and 4 Ba at 4.39 Å", "La": "4 Sb at 3.43 Å, 4 La at 3.48 Å and 4 Ba at 4.16 Å", "Sb": "4 La at 3.43 Å and 5 Ba (4 at 3.61 and 1 at 3.65 Å)"}, "lowest_mixture_of_other_formulas": [{"formula": "Ba5Sb3", "space_group": "P6_3/mcm", "share_of_atoms": 0.533, "formation_energy_eV_per_atom": -1.262, "structure_is_from": "the Materials Project"}, {"formula": "La2Sb", "space_group": "I4/mmm", "share_of_atoms": 0.4, "formation_energy_eV_per_atom": -1.091, "structure_is_from": "the Materials Project"}, {"formula": "La", "share_of_atoms": 0.067}], "energy_above_that_mixture_meV_per_atom": 24}, "notes_on_the_results": {"notes": ["The formation energy is relative to bcc Ba, double hcp La and rhombohedral Sb.", "The magnetic order is undecided, since the lowest states are too close to rank with confidence. DFT often gives a metal weak moments that the real one lacks, so this one's may not be real."]}, "run_times": {"relaxation_and_ground_state": ["r²SCAN+rVV10 single point, 8 runs: from 9 s (6 atoms, 75 k-points, spin-polarised) to 3.8 min (24 atoms, 36 k-points, spin-polarised, light settings) on 4 vCPUs (Intel Xeon), summing to 7.1 min.", "r²SCAN+rVV10 single point (12 atoms, 72 k-points, spin-polarised, light settings): 15 s on 16 vCPUs (AMD EPYC).", "r²SCAN+rVV10 relaxation, 3 runs (spin-polarised): from 17 s (6 atoms, 243 k-points, 6 steps) to 28 s (12 atoms, 196 k-points, 4 steps) on 16 vCPUs (AMD EPYC), summing to 68 s.", "r²SCAN+rVV10 single point (6 atoms, 147 k-points, spin-polarised, light settings): 69 s on 4 vCPUs (Intel Xeon Platinum 8488C).", "r²SCAN+rVV10 single point with band energies (6 atoms, 392 k-points, bands at 127 k-points, spin-polarised): 17 s on 16 vCPUs (AMD EPYC).", "r²SCAN+rVV10 single point with density of states (6 atoms, 72 k-points, 576-point k-mesh for the density of states, spin-polarised): 12 s on 16 vCPUs (AMD EPYC).", "r²SCAN+rVV10+SOC single point with density of states (6 atoms, 72 k-points, 576-point k-mesh for the density of states): 95 s on 16 vCPUs (AMD EPYC).", "Together these used 88 vCPU-minutes."]}}